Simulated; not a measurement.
{"material": "amorphous Sr₀.₆Ca₀.₄O₁ on GaN", "family": "amorphous insulators on GaN and silicon carbide", "design": {"channel": "GaN", "host": "Sr", "guest": "Ca", "share": 0.4, "nitrogen": 0}, "what": "one cell of amorphous Sr₀.₆Ca₀.₄O₁", "formula": "Ca21Sr31O52", "method": "Quenched from the melt with the learned potential PET-MAD, which also gave the vibrations, and relaxed with its cell in r²SCAN (our DFT code). The gap with vibrations is from one snapshot, so its difference from the gap at rest is noisy. A gap is at Γ. It passes over one filled level for every 20 anions, and up to as many empty ones that are spread over fewer than ten atoms. Our DFT code is version 0.2.0, and VASP is version 6.6.1, in our patched build r10. PET-MAD gives forces in two ways, as the gradient of its energy and by a quicker direct prediction, which needn't agree with it. This cell was quenched with the gradient, and the glasses in the method's own check against measurements with the direct forces. The optical permittivity is from r²SCAN in VASP.", "check_against_measurements": {"summary": "Barriers for holes were compared with 18 photoemission values from three groups, mostly of simple oxides on GaN. A change of insulator within one group's values was 0.63 eV off, against 1.03 eV for predicting no change, but among the metal oxides alone it was hardly better than predicting no change. Barriers for electrons failed the same check (1.6 eV off, no better than no change), and oxynitrides, the interface's own dipole and the other properties are unchecked.", "properties": {"barrier for holes": {"bar": "missed, with an error in a change of 0.63 eV, where 0.5 was allowed and predicting no change gives 1.03", "least_change_taken_as_resolved": "0.65 eV"}}, "failed": {"barrier for electrons": "an error in a change of 1.63 eV, against a bar of 0.50 and 1.60 for predicting no change"}}, "known_limit": "Against 12 measured cases on GaN and SiC, ten of this method's conduction edges were within about 0.8 eV, as often high as low. MgO's was about 3 eV too low, and that of an oxide of Al and Ti 1.5 eV too high. So a change in the barrier for electrons between insulators was no better than predicting none.", "caveats": ["By our own rule, a cell is partly crystallised if its cations' strongest Bragg peak is over half a perfect crystal's. Glassy ones have 0.15 to 0.4 of it, and some lie between.", "The hybrid's gaps of these glasses can miss those of real films by about 2 eV either way. Silica's is 9.9 eV against a measured 8.9 (Afanas'ev and Stesmans, 2000), and MgO's barriers on GaN are 2.3 eV for holes and 0.1 for electrons, against a measured 1.2 and 2.8 (Supardan and colleagues, 2019)."], "quench_ps": 13.8, "partly_crystallised": false, "density_g_cm3": 3.739, "optical_permittivity_zz": 3.29, "gap_ev": {"r2scan": 2.582, "hse06": 3.504, "dielectric_dependent_pbe0": 4.674, "dielectric_dependent_pbe0_with_vibrations": 4.527}, "cations": {"Ca": {"anions_around": 4.905, "median_bond_angstrom": 2.334}, "Sr": {"anions_around": 5.097, "median_bond_angstrom": 2.504}}, "largest_force_left_ev_angstrom": 0.041, "structure_from_learned_potential": {"lattice_angstrom": [[12.447, 0.0, 0.0], [0.0, 12.447, 0.0], [0.0, 0.0, 12.447]], "sites_fractional": [["O", 0.7962, 0.3221, 0.7761], ["Ca", 0.3393, 0.8752, 0.6812], ["Ca", 0.3991, 0.2099, 0.2885], ["Sr", 0.6808, 0.6715, 0.5595], ["Ca", 0.1614, 0.1532, 0.3007], ["Sr", 0.126, 0.707, 0.429], ["O", 0.7112, 0.3861, 0.022], ["Ca", 0.0101, 0.9411, 0.3337], ["O", 0.1998, 0.0109, 0.7193], ["Sr", 0.4218, 0.5997, 0.7495], ["Ca", 0.1106, 0.4636, 0.2438], ["O", 0.2205, 0.3193, 0.2846], ["O", 0.4262, 0.7887, 0.3452], ["O", 0.0163, 0.7907, 0.757], ["Sr", 0.1075, 0.6091, 0.9531], ["Ca", 0.9946, 0.3568, 0.7551], ["O", 0.2891, 0.5262, 0.6119], ["O", 0.0008, 0.5326, 0.713], ["Ca", 0.3247, 0.6746, 0.2198], ["O", 0.2272, 0.7951, 0.5643], ["Sr", 0.3592, 0.1435, 0.0252], ["Ca", 0.0669, 0.715, 0.1839], ["O", 0.9011, 0.8497, 0.2101], ["Sr", 0.2921, 0.3847, 0.7764], ["O", 0.64, 0.8292, 0.1455], ["O", 0.5565, 0.5486, 0.4587], ["Sr", 0.8259, 0.2284, 0.9431], ["O", 0.7028, 0.8083, 0.4058], ["O", 0.7297, 0.5678, 0.2182], ["O", 0.9277, 0.0344, 0.6333], ["Sr", 0.9945, 0.4924, 0.5125], ["Sr", 0.3867, 0.6596, 0.4915], ["Sr", 0.6454, 0.4385, 0.8471], ["O", 0.162, 0.2662, 0.6828], ["O", 0.4859, 0.4124, 0.7417], ["O", 0.407, 0.9899, 0.5549], ["O", 0.1809, 0.5772, 0.1219], ["Sr", 0.0961, 0.243, 0.0644], ["O", 0.8483, 0.0338, 0.9246], ["Ca", 0.6091, 0.1665, 0.1467], ["Sr", 0.7925, 0.1929, 0.6338], ["O", 0.9699, 0.3517, 0.1741], ["O", 0.2811, 0.5416, 0.8912], ["O", 0.16, 0.0595, 0.9859], ["O", 0.4963, 0.75, 0.6374], ["Sr", 0.5848, 0.4219, 0.1613], ["Ca", 0.9364, 0.0015, 0.0796], ["O", 0.4652, 0.5843, 0.1327], ["Sr", 0.1638, 0.657, 0.7018], ["Sr", 0.4667, 0.9275, 0.1772], ["Ca", 0.8765, 0.7642, 0.0417], ["O", 0.2807, 0.7653, 0.8172], ["Sr", 0.6814, 0.9571, 0.9936], ["Sr", 0.0428, 0.1684, 0.5667], ["O", 0.0112, 0.591, 0.3215], ["Ca", 0.8864, 0.6466, 0.8041], ["O", 0.4515, 0.2851, 0.1338], ["O", 0.0236, 0.0868, 0.2118], ["Sr", 0.5839, 0.6926, 0.2918], ["Sr", 0.2984, 0.9287, 0.4005], ["O", 0.6781, 0.3254, 0.546], ["O", 0.1507, 0.8314, 0.2902], ["O", 0.4178, 0.27, 0.4687], ["O", 0.5293, 0.6667, 0.8935], ["Sr", 0.2816, 0.4112, 0.4488], ["Ca", 0.7302, 0.9444, 0.2675], ["O", 0.7248, 0.5886, 0.7346], ["O", 0.0075, 0.2582, 0.9013], ["Ca", 0.1479, 0.1573, 0.8348], ["O", 0.9297, 0.3253, 0.5763], ["Sr", 0.1453, 0.8899, 0.8747], ["Ca", 0.3669, 0.7007, 0.9656], ["Ca", 0.0794, 0.9099, 0.6101], ["Sr", 0.5617, 0.8943, 0.5201], ["Ca", 0.7891, 0.4427, 0.6388], ["Ca", 0.8506, 0.4719, 0.107], ["Ca", 0.8259, 0.9239, 0.519], ["O", 0.7153, 0.8666, 0.6524], ["O", 0.9728, 0.8308, 0.4695], ["O", 0.6792, 0.2884, 0.2778], ["Sr", 0.6201, 0.1747, 0.4231], ["Ca", 0.6361, 0.7521, 0.7793], ["O", 0.3285, 0.8129, 0.0957], ["O", 0.3009, 0.0675, 0.2276], ["Sr", 0.6369, 0.6646, 0.0444], ["O", 0.7884, 0.0666, 0.411], ["O", 0.7745, 0.077, 0.1391], ["O", 0.8232, 0.5566, 0.4952], ["Sr", 0.3275, 0.4379, 0.0583], ["Ca", 0.5157, 0.3939, 0.5676], ["Sr", 0.3036, 0.1377, 0.5891], ["O", 0.5253, 0.0521, 0.0314], ["O", 0.2573, 0.2856, 0.9444], ["Sr", 0.8599, 0.2009, 0.2637], ["Sr", 0.1915, 0.9367, 0.1284], ["O", 0.9146, 0.5986, 0.9908], ["O", 0.5448, 0.0709, 0.2872], ["Sr", 0.853, 0.6966, 0.3428], ["Sr", 0.8634, 0.9177, 0.7787], ["Sr", 0.7119, 0.4461, 0.3855], ["O", 0.2566, 0.576, 0.3612], ["O", 0.7634, 0.786, 0.9054], ["O", 0.1526, 0.0611, 0.4539], ["O", 0.0506, 0.8093, 0.0293]]}, "structure_after_r2scan": {"lattice_angstrom": [[12.609, 0.257, 0.234], [0.257, 12.177, 0.065], [0.234, 0.065, 12.707]], "sites_fractional": [["O", 0.7946, 0.3128, 0.7684], ["Ca", 0.3215, 0.8784, 0.678], ["Ca", 0.3867, 0.2203, 0.289], ["Sr", 0.6783, 0.6722, 0.5616], ["Ca", 0.1484, 0.1581, 0.2994], ["Sr", 0.1274, 0.7036, 0.4271], ["O", 0.7194, 0.3847, 0.0175], ["Ca", 0.0058, 0.9416, 0.3359], ["O", 0.1771, 0.0176, 0.7085], ["Sr", 0.4274, 0.6049, 0.7526], ["Ca", 0.11, 0.4569, 0.2419], ["O", 0.218, 0.3192, 0.3091], ["O", 0.4232, 0.7894, 0.339], ["O", 0.0079, 0.7864, 0.7585], ["Sr", 0.1153, 0.6201, 0.9594], ["Ca", 0.9996, 0.3554, 0.7453], ["O", 0.3107, 0.5251, 0.6189], ["O", 0.0052, 0.5321, 0.6988], ["Ca", 0.3292, 0.6749, 0.2222], ["O", 0.2194, 0.7886, 0.5663], ["Sr", 0.3621, 0.1449, 0.0319], ["Ca", 0.0657, 0.7192, 0.1888], ["O", 0.9054, 0.8409, 0.2125], ["Sr", 0.3042, 0.3867, 0.779], ["O", 0.6421, 0.8301, 0.1516], ["O", 0.5623, 0.556, 0.4596], ["Sr", 0.8315, 0.2199, 0.9308], ["O", 0.699, 0.8089, 0.4111], ["O", 0.732, 0.5656, 0.2129], ["O", 0.9182, 0.0234, 0.6299], ["Sr", 0.9909, 0.4889, 0.5077], ["Sr", 0.3899, 0.664, 0.4925], ["Sr", 0.6492, 0.4372, 0.8466], ["O", 0.1752, 0.2754, 0.6827], ["O", 0.4959, 0.4134, 0.7442], ["O", 0.3924, 0.9869, 0.5502], ["O", 0.1853, 0.577, 0.1257], ["Sr", 0.0929, 0.2378, 0.0537], ["O", 0.8625, 0.0166, 0.9331], ["Ca", 0.6075, 0.1666, 0.1503], ["Sr", 0.7966, 0.1884, 0.6139], ["O", 0.9759, 0.3503, 0.1748], ["O", 0.2873, 0.547, 0.89], ["O", 0.1765, 0.0599, 0.9793], ["O", 0.4934, 0.7543, 0.6388], ["Sr", 0.5889, 0.4226, 0.1582], ["Ca", 0.9338, 0.9898, 0.0911], ["O", 0.4688, 0.5832, 0.1321], ["Sr", 0.1674, 0.6497, 0.7047], ["Sr", 0.4656, 0.9285, 0.1824], ["Ca", 0.878, 0.7612, 0.0358], ["O", 0.266, 0.7744, 0.8193], ["Sr", 0.688, 0.9554, 0.0046], ["Sr", 0.0552, 0.1492, 0.5926], ["O", 0.0171, 0.588, 0.3273], ["Ca", 0.889, 0.6392, 0.8011], ["O", 0.4503, 0.2892, 0.1374], ["O", 0.0237, 0.082, 0.2068], ["Sr", 0.5876, 0.6947, 0.2962], ["Sr", 0.29, 0.928, 0.3994], ["O", 0.6775, 0.3275, 0.5389], ["O", 0.1507, 0.8327, 0.2899], ["O", 0.4219, 0.2745, 0.4696], ["O", 0.5269, 0.6717, 0.8946], ["Sr", 0.2763, 0.4145, 0.4624], ["Ca", 0.7184, 0.9489, 0.2752], ["O", 0.7275, 0.5876, 0.7336], ["O", 0.0119, 0.2531, 0.8916], ["Ca", 0.1661, 0.1643, 0.8335], ["O", 0.937, 0.3166, 0.5764], ["Sr", 0.1224, 0.9019, 0.8704], ["Ca", 0.3632, 0.7137, 0.9611], ["Ca", 0.0633, 0.8929, 0.6104], ["Sr", 0.5585, 0.9025, 0.5298], ["Ca", 0.7858, 0.4369, 0.634], ["Ca", 0.8534, 0.4684, 0.0992], ["Ca", 0.8191, 0.9206, 0.5186], ["O", 0.7075, 0.8717, 0.6552], ["O", 0.9689, 0.8261, 0.4691], ["O", 0.6762, 0.2894, 0.2754], ["Sr", 0.6111, 0.1821, 0.4195], ["Ca", 0.6359, 0.7542, 0.7829], ["O", 0.3371, 0.8162, 0.0988], ["O", 0.298, 0.0749, 0.2249], ["Sr", 0.6299, 0.6679, 0.0446], ["O", 0.7825, 0.0681, 0.4124], ["O", 0.7732, 0.0739, 0.1434], ["O", 0.8198, 0.552, 0.4909], ["Sr", 0.3341, 0.445, 0.0535], ["Ca", 0.5142, 0.402, 0.5691], ["Sr", 0.3029, 0.1495, 0.5731], ["O", 0.531, 0.0557, 0.0359], ["O", 0.2601, 0.29, 0.947], ["Sr", 0.8555, 0.1989, 0.2605], ["Sr", 0.1935, 0.9395, 0.1266], ["O", 0.924, 0.5951, 0.9837], ["O", 0.5524, 0.0645, 0.2895], ["Sr", 0.8524, 0.6936, 0.3414], ["Sr", 0.8521, 0.9149, 0.7787], ["Sr", 0.7124, 0.4469, 0.3825], ["O", 0.2695, 0.58, 0.3707], ["O", 0.7579, 0.7814, 0.9072], ["O", 0.1446, 0.0651, 0.448], ["O", 0.0531, 0.809, 0.0316]]}, "run_times": ["r²SCAN and HSE06 on the channel's crystal in our DFT code (4 atoms): 11 s on 16 vCPUs (Intel Xeon).", "melt and quench of the insulator on the channel with PET-MAD, 10 runs (287 atoms): 1,364 to 3,311 s each on 16 vCPUs (AMD EPYC).", "r²SCAN relaxation of the stack in our DFT code, 10 runs (377 atoms): 478 to 1,811 s each on 16 vCPUs (AMD EPYC, Intel Xeon).", "melt, quench and vibrations of the glass with PET-MAD, on its energy's gradient, 6 runs (104 atoms): 2,896 to 4,049 s each on 4 vCPUs (AMD EPYC).", "r²SCAN relaxation of the glass in our DFT code, 6 runs (104 atoms): 181 to 706 s each on 16 vCPUs (AMD EPYC).", "levels of the glass in our DFT code, once with HSE06 and twice with dielectric-dependent PBE0, 6 runs (104 atoms): 268 to 475 s each on 16 vCPUs (AMD EPYC, Intel Xeon)."]}